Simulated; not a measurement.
{"material": "amorphous Ge₁₉In₁₁Se₇₀", "nominal_atomic_percent": {"Ge": 19.0, "In": 11.0, "Se": 70.0}, "how_its_cells_were_made": "A learned potential (a NEP) cooled 6 melts of about 100 atoms (starting temperature 1200 K) at 0.7 K/ps, under 0.3 GPa, and another, PET-MAD, annealed them. VASP, in r²SCAN+rVV10 without spin, then relaxed each glass's atoms and volume at 0 K. The melts were cooled under a load, which was chosen to bring six trial glasses near their measured densities. So fast a quench leaves more disorder than a real glass has, and the composition may really crystallise or unmix.", "cells": 6, "density": {"method": "The volume that VASP's r²SCAN+rVV10 gave after the learned potential's quench.", "known_error": "It was about 4% under the measured density in 32 chalcogenide glasses and films.", "g_per_cm3": 4.56}, "thermal_conductivity": {"method": "Calculated by the harmonic theory of Allen and Feldman, in r²SCAN+rVV10 without spin, by our plane-wave PAW DFT code. That relaxed each cell's atoms again at its volume, to 0.003 eV/Å, and found its force constants by perturbation theory, at 300 eV and Γ. They were interpolated to 4×4×4 wavevectors, with the long-ranged forces of the Born charges. Those forces are left out in cells 1 and 6, where the filled and empty levels at that k-point, which may be a defect's, lie within 0.5 eV, and the levels there are smeared by 0.05 eV. A mode's diffusivity sums its couplings to the others by the heat flux, and we gave that sum's delta function a Gaussian's standard deviation of 0.38 to 0.41 meV, which is four spacings of the lower half of the modes. The modes have Bose–Einstein statistics, and the structure is frozen at every temperature. Anharmonicity, the long free paths of sound waves, any electrons' heat and a film's interfaces are left out.", "known_error": "It usually reads low, and it failed its check on changes. For about 35 chalcogenide glasses and films at room temperature, it gave a median of about 0.75 of the measured value, and 0.6 to 1.15 for eight in ten. Most bulk selenides read about 0.7, as did Ge₂Sb₂Te₅, the best-measured film, while one laboratory's films and two Te-rich glasses mostly read high. It followed the changes among bulk Ge–Ga–Se glasses, but among like tellurides it did worse than assuming none. Other temperatures are unchecked, and many such glasses soften or crystallise below 600 K.", "numerical_tests": "In tests on about ten chalcogenide cells, another k-point moved the value at 300 K by up to 4%, and the recommended 500 eV by about 1% at most. Leaving out the Born charges' forces lowered it by 2 to 6%. VASP's force constants, with our own sum, gave 7% more in one cell. Twice the atoms moved GeSe₂'s by −1 ± 3%.", "at_300_k_w_per_m_k": 0.146, "its_standard_error_over_the_cells": 0.004, "by_cell_at_300_k_w_per_m_k": {"1": 0.137, "2": 0.146, "3": 0.134, "4": 0.157, "5": 0.15, "6": 0.152}, "thermal_diffusivity_at_300_k_mm2_per_s": 0.11, "by_temperature_w_per_m_k": {"100 K": 0.132, "150 K": 0.14, "200 K": 0.143, "250 K": 0.145, "300 K": 0.146, "400 K": 0.147, "500 K": 0.148, "600 K": 0.148}}, "minimum_thermal_conductivity": {"method": "Cahill and Pohl's formula, for comparison, with the speeds of sound from Voigt's averages of VASP's r²SCAN+rVV10 elastic constants. For those a learned potential proposed how the ions follow a strain.", "known_error": "It reads high. For about 35 chalcogenides, the value at 300 K was a median 1.3 times the measured one, and 1.1 to 2.1 for eight in ten. Such cells' Young's moduli average about 14% under the measured ones, so the speeds are probably a little low.", "longitudinal_and_transverse_speeds_km_per_s": [2.25, 1.22], "at_300_k_w_per_m_k": 0.27, "at_high_temperature_w_per_m_k": 0.27}, "thermodynamics": {"method": "Our harmonic sums over the same r²SCAN+rVV10 modes of our DFT code, at constant volume.", "known_error": "They weren't checked against measurements. They leave out anharmonicity, expansion, the glass transition and the configurational entropy.", "heat_capacity_j_per_g_k": {"100 K": 0.212, "150 K": 0.252, "200 K": 0.272, "250 K": 0.283, "300 K": 0.289, "400 K": 0.296, "500 K": 0.299, "600 K": 0.301}, "vibrational_entropy_at_300_k_j_per_k_and_mole_of_atoms": 41.2, "zero_point_energy_mev_per_atom": 26.8}, "vibrations": {"method": "Our sums over the same harmonic r²SCAN+rVV10 modes and Allen–Feldman diffusivities of our DFT code, with the cells pooled. A participation ratio is 1 where all atoms share a mode's energy equally.", "known_error": "They weren't checked against measurements. In four cells of various glasses, VASP's wavenumbers agreed within about 5 cm⁻¹ (root mean square). So small a cell describes the lowest band poorly, and overstates a localised mode's participation ratio.", "columns": ["per cent of the modes", "their mean diffusivity in mm²/s", "per cent of the conductivity at 300 K", "their mean participation ratio at Γ", "per cent of the infrared intensity at Γ, by the Born charges of cells 2, 3, 4 and 5"], "by_wavenumber_per_cm": {"0 to 20": [2.4, 0.48, 11.2, 0.39, 0.2], "20 to 40": [8.5, 0.284, 23.0, 0.45, 1.1], "40 to 60": [10.9, 0.206, 21.3, 0.45, 2.5], "60 to 80": [11.2, 0.164, 17.4, 0.45, 2.6], "80 to 100": [9.5, 0.116, 10.4, 0.42, 2.8], "100 to 120": [7.5, 0.074, 5.2, 0.34, 2.8], "120 to 140": [5.5, 0.049, 2.5, 0.25, 3.0], "140 to 160": [3.4, 0.022, 0.7, 0.14, 3.6], "160 to 180": [4.2, 0.018, 0.7, 0.1, 6.5], "180 to 200": [6.0, 0.028, 1.5, 0.17, 8.1], "200 to 220": [5.8, 0.025, 1.2, 0.14, 10.7], "220 to 240": [3.8, 0.016, 0.5, 0.1, 9.1], "240 to 260": [5.3, 0.028, 1.3, 0.13, 15.1], "260 to 280": [6.1, 0.028, 1.4, 0.13, 13.0], "280 to 300": [4.8, 0.024, 1.0, 0.11, 10.1], "300 to 320": [4.3, 0.023, 0.8, 0.1, 7.7], "320 to 340": [0.7, 0.007, 0.0, 0.05, 1.0]}}, "dielectric_response": {"method": "Perturbation theory in r²SCAN+rVV10 by our DFT code, on one shifted k-point, with the ions' part from the harmonic modes at Γ. One soft mode can dominate that part in a cell, so these are medians over cells 2, 3, 4 and 5.", "known_error": "These weren't checked against measurements, and defect levels in a quenched cell's gap can inflate them. In 99 chalcogenide cells the electronic constant was a median 6% above that of a method in VASP, and the static one 9%. In cell 3, the program warned that the k-points may be too few for this response.", "electronic_dielectric_constant": 6.98, "static_dielectric_constant": 11.3, "mean_born_charges_e": {"Ge": 2.46, "In": 2.8, "Se": -1.11}}, "run_times": ["r²SCAN+rVV10 relaxation, perturbation theory and Allen–Feldman sums in our DFT code, 2 runs (98 to 102 atoms): 902 to 1,176 s each on 16 vCPUs (AMD EPYC).", "r²SCAN+rVV10 relaxation, perturbation theory with a field and Allen–Feldman sums in our DFT code, 4 runs (98 to 102 atoms): 965 to 1,278 s each on 16 vCPUs (AMD EPYC)."]}